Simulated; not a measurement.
{"formula": "C12H12N4", "space_group": "P2_1/c", "property": "band gap", "method": {"name": "HSE06, without phonons or spin–orbit coupling, but for the values that name the coupling", "program": "dft", "known_error": ""}, "notes": ["Coordinates of k are in the reciprocal axes of the conventional cell."], "values": {"band_gap_eV": 3.75, "gap_type": "direct", "valence_top_at": "Γ", "conduction_bottom_at": "Γ", "least_direct_gap_eV": 3.75, "band_gap_with_spin_orbit_eV": 3.75}, "structure": {"cell": {"a": 9.49, "b": 5.827, "c": 9.629, "beta": 116.55}, "sites": [["C", "4e", 0.0477, 0.2411, 0.4044], ["C", "4e", 0.065, 0.0392, 0.4923], ["C", "4e", 0.1882, 0.1682, 0.8907], ["C", "4e", 0.208, 0.5837, 0.0695], ["C", "4e", 0.3405, 0.2392, 0.0309], ["C", "4e", 0.3489, 0.0001, 0.5536], ["H", "4e", 0.1788, -0.0176, 0.8765], ["H", "4e", 0.186, 0.2569, 0.2853], ["H", "4e", 0.3455, 0.1541, 0.1343], ["H", "4e", 0.3484, 0.5823, 0.9507], ["H", "4e", 0.4422, 0.1798, 0.0163], ["H", "4e", 0.4563, 0.5523, 0.1545], ["N", "4e", 0.0888, 0.6524, 0.6651], ["N", "4e", 0.2182, 0.7341, 0.6547]], "relaxed_in": "r²SCAN+rVV10", "starting_structure": "a measured one from the Crystallography Open Database"}, "ground_state": {"method": "r²SCAN+rVV10", "program": "dft", "energy_above_hull_meV_per_atom": 230, "band_gap_eV": 2.54, "magnetic_order": "none"}, "notes_on_the_results": {"notes": ["The valence bands are as high at a point near k = (0.17, 0.13, −0.38), to within 0.01 eV.", "Spin–orbit coupling doesn't change the gap in r²SCAN on this structure, and so is taken not to change HSE06's.", "The remaining notes are on the crystal's structure and ground state.", "Its volume ends 6% smaller than in the measured structure from which it began. The calculation leaves out thermal and zero-point expansion."]}, "run_times": {"this_property": ["HSE06 single point with band energies (56 atoms, 24 k-points, bands at 7 k-points): 38 s on 16 vCPUs (Intel Xeon).", "r²SCAN single point, 2 runs (56 atoms): 7 s (24 k-points) and 13 s (96 k-points) on 16 vCPUs (AMD EPYC).", "r²SCAN single point with band energies, 2 runs (56 atoms, 24 k-points): 12 s (bands at 36 k-points) and 20 s (bands at 62 k-points) on 16 vCPUs (AMD EPYC).", "r²SCAN+SOC single point with band energies (56 atoms, 24 k-points, with a search for the band edges over many further k-points): 29 s on 16 vCPUs (AMD EPYC).", "Together these used 32 vCPU-minutes.", "Of these, the runs added for a study of the band edges with spin–orbit coupling (methods run: r²SCAN, r²SCAN+SOC) used 22 vCPU-minutes.", "A calculation may also rest on runs that weren't added for it."]}}